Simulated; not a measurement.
{"formula": "Nb4Co2In5", "space_group": "P2/m", "property": "relaxed structure and formation energy", "method": {"name": "r²SCAN", "program": "dft", "known_error": "On magnetic metals in our tests, it missed measured formation enthalpies by 0.08 eV per atom and volumes by 2% on average. Its competing phases and elements may have used any of our builds. Put on one zero, their energies agreed within 0.13 meV per atom in nine of ten, but about one magnetic run in fifty ended in another state."}, "notes": ["A learned potential took the relaxation's first steps, and DFT finished it. No distortion of lower symmetry was looked for, except any that an order of spins or orbitals brings, so the crystal may be unstable against one.", "The hull is built from a list of measured and predicted phases of these elements, in the same method. Most of those were relaxed by a learned potential and then loosely by DFT, which in a few left the potential's cell as it was.", "In our tests the cohesive energies of 22 transition metals missed by 0.4 eV per atom on average, and a compound carries its elements' errors in proportion.", "The states at the Fermi level are averaged over about 0.1 eV.", "A label such as Nb1 counts that element's sites, in the structure's order.", "Our list of phases has no other structure of this formula, so none was compared.", "r²SCAN puts the magnetic metals Cr, Fe and Co too low in energy beside many of their compounds, so one that has been made can seem unstable, most of all where that element is among its competing phases. In our tests, the formation energies of CoSb, Co₂P, Zr₂Co, HfCo₂, FeGe, FeSi and Cr₃Si lay about 0.1 to 0.2 eV per atom above measured ones, but those of Pt's alloys with Cr or Fe (CrPt₃, FePt, FePt₃ and Fe₃Pt) lay about as far below.", "r²SCAN can give a metal moments that are too large, or that the real one lacks, and can choose the wrong order."], "structure": {"cell": {"a": 7.535, "b": 3.021, "c": 9.043, "beta": 94.59}, "sites": [["Nb", "2m", 0.3055, 0, 0.5713], ["Nb", "2m", 0.2888, 0, 0.1645], ["Co", "2n", 0.4202, 0.5, 0.3709], ["In", "1b", 0, 0.5, 0], ["In", "2n", 0.0307, 0.5, 0.3383], ["In", "2n", 0.3608, 0.5, 0.8695]], "relaxed_in": "r²SCAN", "before_relaxation": {"source": "a calculated one from the Alexandria database", "space_group": "P2/m", "cell": {"a": 7.436, "b": 3.09, "c": 9.006, "beta": 94.65}, "sites": [["Nb", "2m", 0.2975, 0, 0.5609], ["Nb", "2m", 0.3052, 0, 0.1586], ["Co", "2n", 0.432, 0.5, 0.3711], ["In", "1b", 0, 0.5, 0], ["In", "2n", 0.0383, 0.5, 0.3345], ["In", "2n", 0.3483, 0.5, 0.8609]]}}, "values": {"formation_energy_eV_per_atom": -0.068, "energy_above_hull_meV_per_atom": 65, "cohesive_energy_eV_per_atom": 4.36, "band_gap_eV": 0.0, "states_at_fermi_level_per_eV_per_atom": 0.35, "unenhanced_sommerfeld_coefficient_mJ_per_K2_per_mol_of_atoms": 0.82, "density_g_per_cm3": 8.61, "volume_Å3_per_atom": 18.65, "magnetic_order": "antiferromagnetic", "kind_of_order_is_decided_in_this_method": true, "net_moment_μB_per_formula_unit": 0.0, "dimensions_of_bonding": 3, "is_polar": false, "nearest_neighbours_Å": {"Co–Co": 2.54, "Nb–Co": 2.54, "Co–In": 2.83, "Nb–In": 2.95}, "neighbours": {"Nb1": "4 Co (2 at 2.56 and 2 at 2.58 Å), 2 Nb at 3.02 Å and 6 In (2 at 3.09, 2 at 3.11 and 2 at 3.21 Å)", "Nb2": "2 Co at 2.54 Å (73° apart), 8 In at 2.95 to 3.15 Å and 2 Nb at 3.02 Å", "Co": "3 Co (1 at 2.54 and 2 at 3.02 Å), 6 Nb (2 at 2.54, 2 at 2.56 and 2 at 2.58 Å) and 2 In at 2.83 and 2.93 Å", "In1": "4 Nb at 2.95 Å and 6 In (2 at 3.02 and 4 at 3.05 Å)", "In2": "1 Co at 2.93 Å, 5 In at 3.00 to 3.37 Å and 6 Nb (2 at 3.00, 2 at 3.11 and 2 at 3.21 Å)", "In3": "1 Co at 2.83 Å, 5 In at 3.02 to 3.37 Å and 6 Nb (2 at 3.08, 2 at 3.09 and 2 at 3.15 Å)"}, "lowest_mixture_of_other_formulas": [{"formula": "Nb2In5", "space_group": "P4/mbm", "share_of_atoms": 0.636, "formation_energy_eV_per_atom": -0.135, "structure_is_by_analogy": true}, {"formula": "NbCo", "space_group": "Pm-3m", "share_of_atoms": 0.364, "formation_energy_eV_per_atom": -0.127, "structure_is_from": "the Materials Project"}], "energy_above_that_mixture_meV_per_atom": 65}, "notes_on_the_results": {"notes": ["The formation energy is relative to bcc Nb, ferromagnetic fcc Co (lower in r²SCAN than its usual form) and tetragonal In."]}, "run_times": {"relaxation_and_ground_state": ["The learned potential PET-OMat, first guess at the structure, which DFT may not use (11 atoms): 11 s on 4 vCPUs (AMD EPYC).", "r²SCAN single point, 2 runs (11 atoms): 10 s (48 k-points, spin-polarised) and 11 s (216 k-points, light settings) on 4 vCPUs (AMD EPYC).", "r²SCAN single point, 25 runs (spin-polarised): from 9 s (11 atoms, 264 k-points, light settings) to 46 s (22 atoms, 240 k-points) on 16 vCPUs, summing to 9.6 min.", "r²SCAN relaxation, 3 runs (spin-polarised): from 24 s (11 atoms, 180 k-points, 8 steps) to 1.8 min (22 atoms, 240 k-points, 6 steps) on 16 vCPUs (AMD EPYC), summing to 3.3 min.", "r²SCAN single point with band energies (22 atoms, 240 k-points, bands at 188 k-points, spin-polarised): 94 s on 16 vCPUs (AMD EPYC).", "Together these used 3.9 vCPU-hours."]}}